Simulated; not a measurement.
{"formula": "FeV(P2O7)2", "space_group": "P1", "property": "magnetic ordering temperature, exchange couplings and magnons", "method": {"name": "r²SCAN+U (U = 2.5 eV on Fe and 1 eV on V) fit to collinear orders' energies, with a classical Monte Carlo", "program": "The DFT code and UppASD 6.0.2", "known_error": "On oxides and fluorides with a U it was mostly too low, and came within a quarter of the measured ordering temperature for 7 of 9 in our first test but only 1 of 11 in a second, where it gave 0.1 to 2 times the measured one, and it was far too high for a ferromagnetic iodide."}, "notes": ["The couplings are from the energies of collinear orders, with the relaxed crystal held. 14 runs were made, in cells of up to 40 atoms. The k-meshes have 20 to 36 points.", "The Curie–Weiss temperature is much rougher than an ordering temperature, and can have the wrong sign where couplings compete.", "A coupling's neighbours are the number of such pairs that an atom of its first site has, on average.", "With the same couplings, quantum spins S would have mean-field and Curie–Weiss temperatures (S + 1)/S times as large as these classical ones.", "With a U the couplings and magnons may still be too strong. Classical spins order too low, which can hide that in the temperature.", "The remaining notes are on the crystal's structure and ground state.", "In our tests on oxides, the gap in r²SCAN with a U missed measured ones by 0.5 eV on average, and was about as often too wide as too narrow.", "r²SCAN+U can choose the wrong magnetic order, or give one to a crystal that really has none."], "caution": "Some of these results are doubtful; see the notes after them.", "structure": {"cell": {"a": 4.811, "b": 6.958, "c": 7.948, "alpha": 89.51, "beta": 89.06, "gamma": 74.05}, "sites": [["Fe", "1a", -0.0037, 0.0012, 0.0007], ["V", "1a", 0.4274, 0.5402, 0.4986], ["P", "1a", 0.4546, 0.1588, 0.76], ["P", "1a", 0.6017, 0.7633, 0.1792], ["P", "1a", 0.8202, 0.7726, 0.6864], ["P", "1a", 0.9845, 0.3775, 0.2637], ["O", "1a", 0.0748, 0.1876, 0.168], ["O", "1a", 0.0661, 0.7096, 0.5561], ["O", "1a", 0.1824, 0.1034, 0.8024], ["O", "1a", 0.2477, 0.4401, 0.3229], ["O", "1a", 0.3655, 0.8015, 0.0536], ["O", "1a", 0.386, 0.3458, 0.6434], ["O", "1a", 0.4827, 0.7369, 0.3594], ["O", "1a", 0.6153, 0.6388, 0.6695], ["O", "1a", 0.6453, 0.9923, 0.6321], ["O", "1a", 0.6335, 0.183, 0.9068], ["O", "1a", 0.782, 0.3752, 0.4165], ["O", "1a", 0.781, 0.9078, 0.1866], ["O", "1a", 0.8077, 0.5438, 0.1395], ["O", "1a", 0.9242, 0.7759, 0.8615]], "relaxed_in": "r²SCAN+U (U = 2.5 eV on Fe and 1 eV on V)", "starting_structure": "a calculated one from the Materials Project"}, "values": {"neel_temperature_K": 1.1, "mean_field_temperature_K": 4.5, "curie_weiss_temperature_K": -4.5, "model_keeps_the_order": true, "magnon_bandwidth_meV": 0.46, "fastest_magnon_speed_km_per_s": 0.33, "mean_spins_with_what_they_induce_μB": {"Fe": 5.0}, "chief_couplings": [{"pair": "Fe–Fe", "distance_Å": 4.81, "neighbours": 2, "spins": "opposed", "J_meV": -0.53}, {"pair": "Fe–Fe", "distance_Å": 7.29, "neighbours": 2, "spins": "opposed", "J_meV": -0.04}]}, "ground_state": {"method": "r²SCAN+U", "program": "dft", "energy_above_hull_meV_per_atom": 27, "magnetic_order": "antiferromagnetic"}, "notes_on_the_results": {"notes": ["They are fitted to E = −Σ J e·e over pairs of unit vectors, so a positive J favours parallel spins. There are 5 couplings, out to 9.2 Å, which take in those of longer bonds. Of the couplings, 3 are too small to tell from none, and taken as none. The fit misses the energies by 0.05 meV per spin, where those energies span 1.2 meV per spin. So large a misfit could hide weak couplings that matter, so the results are rough.", "All of one atom's couplings add up to: Fe +1.15 meV. In such a sum each counts as positive where it favours this order. In the model, parallel spins lie 1.2 meV per spin above this order, with the structure held.", "In the model this order is stable against every small turn, so no spiral, canting or other order lies lower.", "In one direction its order has next to no stiffness, since its layers or chains are hardly coupled or since couplings cancel, and a lone layer or chain of such spins never quite orders. So the Monte Carlo's figure is only an estimate: the temperature at which the order spreads across the finite sample that was simulated, or across one of its layers. Whether and where the real crystal orders would depend on its anisotropy and on quantum fluctuations, which are left out.", "The magnons are from linear spin-wave theory without anisotropy. The long waves' speed in the slowest direction couldn't be settled."]}, "run_times": {"this_property": ["r²SCAN+U single point, 14 runs (40 atoms, spin-polarised): from 23 s to 44 s (both of those: 24 k-points) on 16 vCPUs (AMD EPYC), summing to 7.7 min.", "UppASD, classical Heisenberg Monte Carlo temperature scan with the model's ground state and spin waves (2 spins and 4 couplings per cell, supercells of some thousands of spins): 38 s on 16 vCPUs (AMD EPYC).", "Together these used 2.2 vCPU-hours."]}}